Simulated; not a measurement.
{"fragment": "F", "formula": "F", "face": "NiAl(100)", "about": "Part of a network of reactions for the thermal atomic layer deposition of NiAl on itself. The slab was cut from the crystal at rev-vdW-DF2's lattice (a = 2.881 Å), and is 8.6 Å thick, with its lowest 57% of atoms held and Al outermost. In rev-vdW-DF2 its surface energy is 26% above that of the lowest face that was tried, (110), at chemical potentials midway between those of the film's equilibria with its two neighbouring solids. In rev-vdW-DF2's tests of this slab with Cl, CO and an adatom, a finer k-mesh than the energies' moved an energy of adsorption by up to 0.02 eV (1.4%), a wider cell (where the site was the same) by 0.007 eV (0.4%), and more held layers by 0.03 eV (1.9%), where the percentages are of those energies' mean size.", "method": "Plane-wave PAW DFT. rev-vdW-DF2 made the structures and vibrations, from starts that learned potentials proposed, and r²SCAN+rVV10, optB88-vdW and RPBE are single points on those structures. optB88-vdW is close kin to rev-vdW-DF2, so their agreement shows little, and RPBE has no dispersion, so it binds large fragments too weakly. A star marks what is adsorbed. Each fragment is alone in its cell on a clean face, where a film that grows is crowded and rough. Energies are electronic, with no zero-point energy unless they say so. The slab is Al48Ni36, with its lowest 48 atoms held, in a cell of 1.00 nm² by 22.5 Å, with a dipole correction. Its k-mesh is 2×2 shifted for structures and 3×3 shifted for energies, which are extrapolated from a Gaussian smearing of 0.2 eV. Each energy had a search for lower electronic states. rev-vdW-DF2's also tested for a magnet, and the other methods have spin only where it found one. Free molecules and solids were relaxed in rev-vdW-DF2 too, in cells and meshes of their own, and each method has one cutoff for them and the slab. Atoms count as bonded within 1.22 times the sum of their covalent radii plus 0.1 Å, and hollows of different stacking aren't told apart. Wavenumbers are with the slab held still, so by the reduced mass the stretch of a bond to one of its atoms is too low, by up to about half where that atom is much the lighter.", "search": "The learned potential PET-MAD relaxed 32 starts, which were made by docking it at random sites. Another learned potential relaxed 48 more starts. DFT relaxed 2 of the proposed structures.", "known_errors": ["Against 9 binding energies of H, O and small molecules on Ru, Rh and Ir, derived from measurements, the mean absolute error was 0.33 eV (29% of the mean size) in rev-vdW-DF2, 0.49 (43%) in r²SCAN+rVV10, 0.33 (29%) in optB88-vdW and 0.29 (25%) in RPBE. In rev-vdW-DF2, all of them were too strong. RPBE's error is mostly that of NH₃ and two alkanes, which it binds too weakly or not at all. In rev-vdW-DF2, 7 differences between them of over 0.2 eV (0.61 on average) were 25% off, and 100% had the right sign. So rev-vdW-DF2 missed our pass mark (0.2 eV and 25%, with differences under 50% off and 85% right in sign). Trends between faces are barely tested. No measured case had a halogen, a precursor or a large ligand, or was on Mo or a compound.", "A random 75 early fragments were searched again, about three times as hard and from another seed. In rev-vdW-DF2 that found a state over 0.1 eV lower (3% of a mean formation energy) in 6 of them, by at most 0.8 eV. The larger ones among them had had about 50 to 65 starts on PET-MAD, where later ones have 112."], "adsorption_energy_eV": {"reaction": "F(g) → F*", "unpaired_electrons_in_the_gas": 1, "rev-vdW-DF2": -6.03, "r²SCAN+rVV10": -5.97, "optB88-vdW": -6.06, "RPBE": -5.6, "range": "0.46 eV, 8% of their mean size (0.09 eV without RPBE)", "signs": "agree"}, "formation_energy_eV": {"reaction": "HF(g) → F* + 0.5 H2(g)", "rev-vdW-DF2": -2.14, "r²SCAN+rVV10": -2.29, "optB88-vdW": -2.27, "RPBE": -1.92, "range": "0.37 eV, 17% of their mean size (0.15 eV without RPBE)", "signs": "agree"}, "desorption": {"about": "Whole, by detailed balance with an ideal gas, assuming that every collision sticks with no barrier, on 15 sites a nm². It may react sooner. The adsorbate's atoms vibrate harmonically on a rigid slab, with imaginary modes and those under 50 cm⁻¹ raised to that, which understates the entropy of what is loosely bound.", "°C": [200, 300, 400], "rev-vdW-DF2_zero_point_change_on_adsorbing_eV": 0.05, "free_energy_of_adsorption_at_10_Pa_eV": {"rev-vdW-DF2": [-5.04, -4.84, -4.64], "r²SCAN+rVV10": [-4.98, -4.78, -4.57], "optB88-vdW": [-5.07, -4.87, -4.67], "RPBE": [-4.61, -4.41, -4.21]}, "log10_rate_constant_per_s": {"rev-vdW-DF2": [-49.4, -38.3, -30.5], "r²SCAN+rVV10": [-48.8, -37.8, -30.1], "optB88-vdW": [-49.8, -38.6, -30.8], "RPBE": [-44.9, -34.6, -27.3], "range": [4.9, 4.0, 3.5], "range_without_RPBE": [1.0, 0.8, 0.7]}}, "in_rev-vdW-DF2": {"bonded": "F to 1 Al", "bonds_to_the_slab_Å": {"F1–Al(s)": [1.69]}, "bader_charge_e": -0.91, "work_function_eV": {"clean": 4.22, "with_it": 4.55}, "largest_move_of_a_slab_atom_Å": 0.17, "wavenumbers_cm-1": "94 95 563", "poses_and_their_eV_above_it_on_the_structures_mesh": [["F to 1 Al", 0.0], ["F to 2 Al", 0.07]], "structure_Å": "F1 0.00 0.00 1.86; Al(s) 0.01 -0.01 0.17"}, "run_times": ["a search for a fragment's poses with the learned potential PET-MAD (85 atoms): 46 s on 16 vCPUs (AMD EPYC).", "relaxations with a learned potential, and not DFT (85 atoms): 4 s on one shared H100.", "rev-vdW-DF2 relaxation of a slab, 3 runs (84 to 85 atoms): 34 to 70 s each on 16 vCPUs (AMD EPYC, Intel Xeon).", "rev-vdW-DF2 single point on a slab, with a search for lower electronic states, 4 runs (84 to 85 atoms): 33 to 265 s each on 16 vCPUs (AMD EPYC, Intel Xeon).", "r²SCAN+rVV10 single point on a slab, with a search for lower electronic states, 2 runs (84 to 85 atoms): 121 to 131 s each on 16 vCPUs (AMD EPYC).", "optB88-vdW single point on a slab, with a search for lower electronic states, 2 runs (84 to 85 atoms): 28 to 44 s each on 16 vCPUs (AMD EPYC).", "RPBE single point on a slab, with a search for lower electronic states, 2 runs (84 to 85 atoms): 25 to 33 s each on 16 vCPUs (AMD EPYC).", "rev-vdW-DF2 force constants of an adsorbate by finite differences in the DFT code (85 atoms): 84 s on 16 vCPUs (AMD EPYC)."]}